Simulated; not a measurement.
{"material": "amorphous SiO₂/largely crystalline HfO₂ with an oxide layer of 75% Al and 25% Po", "family": "dipole layers between amorphous silica and largely crystalline hafnia", "design": {"dopant": "Po", "codopant": "Al", "share": 75}, "added_cations_1e14_per_cm2": {"Al": 5.44, "Po": 1.81}, "method": "Learned potentials made this structure. NEP89 quenched the two films, and PET-MAD relaxed them, and then, with every mass set to 25 u, melted the middle of the stack at 5000 K, held it at 3200 K for 4.5 ps, cooled it to 1400 K in 9 ps and then to 100 K, and relaxed it. r²SCAN at 500 eV (PAW, Γ point, dipole correction) then relaxed it for up to 12 steps, towards 0.12 eV/Å. Atoms tagged 0 stayed where the potentials put them, and those tagged 2 moved as one body. The undoped stacks' and crystalline oxides' values were calculated beforehand in the DFT code, with the same PAW files. A threshold shift is the vacuum step of a blank, which is the same stack with a layer of HfO₂, less this stack's.", "check_against_measurements": "This method missed its check: for six elements, differences between mean shifts were 0.32 V off, where 0.25 was allowed and predicting no change gives 0.44. That supports a large change's direction, and not its size. The other quantities are unchecked. Measured with Al alone, in other stacks: +40 mV for each 10¹⁴/cm² (Suarez-Segovia et al., IEEE Electron Device Letters), and +0.12 V for 0.56 nm of its oxide (Zheng et al., IEEE Transactions on Electron Devices, 2022). No measured shift was compared for Po.", "limits": "There is no silicon channel, gate metal or fixed charge, and the layer was put at the interface by hand. The potentials have no explicit long-range electrostatics. PET-MAD's energies favour large dipoles more than r²SCAN's do, so it probably exaggerates differences between layers. The slab's free faces can set its gap. The melt's height is fixed by an assumed volume for each oxide, which the added thickness mostly repeats.", "note": "This is one small glass. Its step scatters from glass to glass by 0.6 to 1.2 V, depending on the layer, so only the mean of many is a prediction. A state's shares are as the DFT code divides it among the atoms, and another division would give other shares.", "zero_of_the_shifts": "The blank only adds HfO₂ to HfO₂, which should shift nothing, yet its vacuum step lies 0.26 ± 0.05 V from that of the stack with no layer, for an unknown cause. So the zero of these shifts is unsure by about that much, and those from the blank were mostly more negative than the measured ones.", "threshold_shift_of_all_cells_V": {"mean": -0.368, "standard_error": 0.079, "cells": 126, "mean_from_the_stack_with_no_layer": -0.106}, "r2SCAN": {"vacuum_step_hafnia_less_silica_eV": -0.987, "slab_gap_eV": 2.987, "highest_filled_state_shares": {"Si": 0.0, "O": 0.95, "Hf": 0.04, "Al": 0.0, "Po": 0.0}, "lowest_empty_state_shares": {"Si": 0.03, "O": 0.44, "Hf": 0.06, "Al": 0.01, "Po": 0.47}, "threshold_shift_V": -1.155, "largest_force_left_eV_per_angstrom": 0.098, "dopants": {"Al": {"effective_coordination_number": 3.99, "oxygen_bond_angstrom": 1.773, "share_of_its_oxygens_on_Si": 0.45, "share_of_its_oxygens_on_Hf": 0.45}, "Po": {"effective_coordination_number": 4.14, "oxygen_bond_angstrom": 2.131, "share_of_its_oxygens_on_Si": 0.44, "share_of_its_oxygens_on_Hf": 0.78}}, "Si_O_Si_bridges": 41, "oxygens_on_one_Si": 14, "O_O_bonds": 0}, "structure_from_the_learned_potentials": {"cell_angstrom": [10.5, 10.5, 29.0], "elements": "Si Si O O O Si O Si Si O O Si O O Si O O O O O O Si O O Si Si Si Si O O O Si O O O O Si O Si O O O O O Si O O O Si O O Si O Si O O Si O O O Si O Si O O O O O Si O Si O Hf O Hf O O O O O O O O O Hf Hf Hf Hf O O O O O O O Hf Hf Hf O O O O O Hf Hf O O O O Hf O Hf O O O Hf O Hf Hf O Hf O O Hf O O O O Hf Hf Hf O Hf O O O O O Hf O Hf O O O O O O Al Al Al O O O O O Po O Al O O O Al O Po Al", "tags": "110100111011100001001011010000100110001000000011011111000101111100111011111111111121212121222112112221222221222212122122121212212121112121111222111111111111111111111", "positions_angstrom": [[9.312, 6.084, 11.817], [5.804, 7.578, 9.695], [6.332, 1.3, 5.352], [2.026, 3.818, 11.374], [5.314, 8.679, 8.56], [4.929, 1.329, 6.206], [4.778, 1.953, 11.549], [7.657, 3.867, 10.692], [0.026, 2.199, 13.217], [9.841, 3.925, 7.079], [6.326, 4.619, 11.307], [6.548, 10.237, 14.281], [0.432, 5.946, 12.167], [1.359, 10.039, 5.599], [8.41, 9.022, 7.546], [3.289, 8.158, 5.779], [5.456, 6.79, 6.575], [8.9, 4.588, 11.436], [3.045, 9.826, 7.792], [9.927, 9.384, 7.117], [4.557, 6.648, 10.183], [8.284, 3.799, 7.541], [2.281, 1.428, 10.601], [1.383, 2.835, 13.872], [10.483, 0.13, 6.244], [10.229, 9.579, 12.974], [7.74, 1.018, 6.126], [6.879, 6.454, 7.27], [4.402, 2.863, 6.286], [0.426, 1.409, 7.114], [10.474, 2.369, 11.599], [3.821, 6.833, 6.558], [3.861, 0.31, 5.516], [3.864, 3.887, 13.966], [9.232, 2.857, 13.906], [8.003, 7.577, 6.941], [0.567, 2.962, 7.505], [3.082, 6.84, 8.036], [1.202, 2.636, 10.595], [7.867, 2.301, 7.113], [8.279, 9.181, 9.138], [9.19, 0.723, 5.373], [6.716, 6.516, 8.889], [3.444, 5.372, 5.932], [4.472, 10.071, 8.565], [1.948, 3.514, 6.931], [7.653, 0.686, 15.008], [4.231, 10.351, 10.143], [2.856, 9.693, 6.161], [9.076, 9.474, 11.753], [7.419, 2.295, 11.111], [3.491, 5.868, 9.214], [6.72, 8.214, 10.89], [6.269, 1.831, 12.156], [8.104, 3.951, 9.133], [0.556, 2.949, 9.124], [3.469, 4.04, 6.881], [0.988, 8.63, 12.669], [7.447, 10.14, 6.908], [9.556, 9.081, 14.352], [2.658, 3.164, 14.806], [3.33, 0.122, 12.737], [1.9, 5.402, 11.562], [8.518, 6.654, 13.075], [3.98, 4.497, 8.386], [5.157, 0.792, 7.74], [2.112, 5.847, 10.038], [0.156, 0.59, 13.362], [3.613, 0.81, 11.309], [7.414, 4.981, 6.845], [8.336, 8.545, 10.633], [9.143, 7.125, 10.586], [7.594, 6.502, 19.52], [7.302, 10.401, 17.784], [7.591, 1.114, 19.558], [4.054, 2.5, 17.921], [9.422, 0.251, 19.02], [7.603, 2.736, 18.479], [9.273, 5.271, 19.839], [1.028, 6.706, 14.978], [6.903, 7.44, 17.642], [0.029, 5.502, 17.654], [2.347, 9.513, 23.639], [5.933, 5.332, 19.731], [2.344, 2.829, 22.114], [2.474, 3.893, 18.092], [5.844, 8.078, 22.119], [5.787, 9.085, 18.305], [4.095, 6.674, 21.633], [7.645, 5.008, 17.723], [9.346, 9.509, 23.644], [7.594, 9.196, 21.827], [2.344, 1.452, 23.586], [9.279, 7.8, 19.922], [9.155, 2.063, 16.605], [4.097, 0.163, 23.211], [2.364, 9.313, 17.539], [9.362, 3.85, 18.468], [2.345, 6.703, 23.589], [0.595, 9.196, 21.824], [0.598, 6.675, 21.632], [5.669, 2.587, 19.98], [0.595, 3.946, 21.821], [5.845, 2.829, 22.114], [7.596, 0.162, 23.212], [2.343, 4.261, 23.64], [7.593, 6.676, 21.633], [4.22, 5.087, 17.96], [4.094, 1.425, 21.63], [7.595, 5.412, 23.212], [0.597, 1.424, 21.628], [9.345, 2.828, 22.113], [0.663, 2.923, 18.216], [5.846, 4.257, 23.643], [5.885, 7.876, 19.973], [4.095, 5.413, 23.215], [7.596, 1.424, 21.629], [7.753, 2.658, 15.241], [0.596, 5.412, 23.211], [9.346, 6.699, 23.587], [0.741, 1.303, 19.427], [4.095, 3.947, 21.826], [2.405, 0.013, 19.391], [9.345, 8.078, 22.118], [2.461, 2.572, 19.951], [4.098, 9.199, 21.822], [9.345, 1.448, 23.582], [2.175, 5.39, 19.405], [2.346, 8.079, 22.117], [4.072, 1.16, 19.542], [0.596, 0.163, 23.21], [4.007, 8.023, 18.053], [3.981, 6.527, 19.46], [9.46, 2.5, 20.061], [5.844, 9.507, 23.648], [6.017, 2.633, 16.381], [9.346, 4.259, 23.641], [2.27, 7.78, 20.008], [5.825, 3.806, 18.345], [5.81, 0.02, 19.806], [0.517, 6.733, 19.442], [5.846, 1.447, 23.581], [7.596, 3.947, 21.824], [5.842, 6.698, 23.589], [6.837, 5.04, 15.131], [3.274, 1.691, 15.295], [5.134, 0.12, 15.026], [7.394, 6.184, 16.456], [4.703, 1.438, 16.446], [1.437, 7.127, 13.408], [2.774, 6.203, 12.65], [2.638, 9.483, 15.608], [0.89, 0.33, 17.475], [6.86, 8.663, 14.414], [6.493, 0.341, 12.75], [9.341, 0.025, 16.904], [0.816, 7.928, 17.622], [8.408, 7.817, 14.347], [4.392, 0.061, 17.611], [2.297, 3.984, 16.119], [8.856, 6.949, 15.85], [3.386, 0.053, 14.467], [6.378, 2.894, 13.48], [5.575, 4.855, 13.355], [0.116, 6.751, 16.396]]}, "structure_after_r2SCAN": {"cell_angstrom": [10.5, 10.5, 29.0], "elements": "Si Si O O O Si O Si Si O O Si O O Si O O O O O O Si O O Si Si Si Si O O O Si O O O O Si O Si O O O O O Si O O O Si O O Si O Si O O Si O O O Si O Si O O O O O Si O Si O Hf O Hf O O O O O O O O O Hf Hf Hf Hf O O O O O O O Hf Hf Hf O O O O O Hf Hf O O O O Hf O Hf O O O Hf O Hf Hf O Hf O O Hf O O O O Hf Hf Hf O Hf O O O O O Hf O Hf O O O O O O Al Al Al O O O O O Po O Al O O O Al O Po Al", "tags": "110100111011100001001011010000100110001000000011011111000101111100111011111111111121212121222112112221222221222212122122121212212121112121111222111111111111111111111", "positions_angstrom": [[9.213, 5.958, 11.723], [5.771, 7.561, 9.68], [6.332, 1.3, 5.352], [1.878, 3.69, 11.388], [5.314, 8.679, 8.56], [4.929, 1.329, 6.206], [4.588, 1.9, 11.472], [7.548, 3.765, 10.647], [-0.213, 2.017, 13.132], [9.841, 3.925, 7.079], [6.208, 4.516, 11.228], [6.307, 10.05, 14.079], [0.336, 5.854, 12.055], [1.359, 10.039, 5.599], [8.41, 9.022, 7.546], [3.289, 8.158, 5.779], [5.456, 6.79, 6.575], [8.79, 4.443, 11.442], [3.045, 9.826, 7.792], [9.927, 9.384, 7.117], [4.529, 6.633, 10.183], [8.284, 3.799, 7.541], [2.157, 1.318, 10.486], [1.13, 2.677, 13.748], [10.483, 0.13, 6.244], [10.103, 9.404, 12.995], [7.74, 1.018, 6.126], [6.879, 6.454, 7.27], [4.402, 2.863, 6.286], [0.426, 1.409, 7.114], [10.322, 2.147, 11.508], [3.821, 6.833, 6.558], [3.861, 0.31, 5.516], [3.646, 3.597, 13.908], [8.964, 2.652, 13.776], [8.003, 7.577, 6.941], [0.567, 2.962, 7.505], [3.082, 6.84, 8.036], [1.084, 2.517, 10.581], [7.867, 2.301, 7.113], [8.279, 9.181, 9.138], [9.19, 0.723, 5.373], [6.716, 6.516, 8.889], [3.444, 5.372, 5.932], [4.472, 10.071, 8.565], [1.948, 3.514, 6.931], [7.373, 0.526, 14.816], [4.199, 10.288, 10.127], [2.856, 9.693, 6.161], [9.005, 9.332, 11.753], [7.248, 2.173, 10.971], [3.478, 5.851, 9.207], [6.684, 8.176, 10.877], [6.101, 1.675, 12.005], [8.104, 3.951, 9.133], [0.556, 2.949, 9.124], [3.469, 4.04, 6.881], [0.882, 8.485, 12.708], [7.447, 10.14, 6.908], [9.4, 8.868, 14.358], [2.413, 2.874, 14.694], [3.11, -0.037, 12.58], [1.802, 5.277, 11.523], [8.406, 6.54, 12.955], [3.98, 4.497, 8.386], [5.157, 0.792, 7.74], [2.106, 5.735, 10.021], [-0.041, 0.424, 13.393], [3.464, 0.722, 11.224], [7.414, 4.981, 6.845], [8.29, 8.45, 10.59], [9.062, 7.01, 10.493], [7.29, 6.011, 19.329], [6.961, 9.936, 17.529], [7.24, 0.604, 19.342], [3.754, 2.048, 17.73], [9.09, -0.206, 18.747], [7.265, 2.237, 18.299], [8.918, 4.775, 19.608], [0.767, 6.351, 14.845], [6.568, 6.947, 17.44], [-0.305, 5.059, 17.449], [2.007, 8.985, 23.42], [5.705, 4.803, 19.521], [2.005, 2.301, 21.895], [2.167, 3.427, 17.968], [5.504, 7.55, 21.9], [5.455, 8.613, 18.068], [3.755, 6.147, 21.414], [7.37, 4.46, 17.361], [9.006, 8.981, 23.425], [7.255, 8.669, 21.608], [2.004, 0.925, 23.367], [8.953, 7.316, 19.711], [8.878, 1.842, 16.432], [3.757, -0.364, 22.992], [2.051, 8.89, 17.281], [9.048, 3.343, 18.238], [2.005, 6.175, 23.37], [0.255, 8.668, 21.605], [0.258, 6.148, 21.414], [5.338, 2.059, 19.762], [0.255, 3.418, 21.602], [5.505, 2.302, 21.895], [7.256, -0.366, 22.993], [2.003, 3.734, 23.421], [7.254, 6.149, 21.414], [3.902, 4.638, 17.833], [3.754, 0.898, 21.411], [7.256, 4.885, 22.994], [0.258, 0.897, 21.409], [9.006, 2.301, 21.894], [0.365, 2.445, 18.025], [5.507, 3.73, 23.424], [5.513, 7.363, 19.738], [3.755, 4.885, 22.996], [7.257, 0.897, 21.41], [7.459, 2.513, 15.115], [0.256, 4.884, 22.992], [9.006, 6.172, 23.368], [0.412, 0.809, 19.212], [3.756, 3.419, 21.607], [2.076, -0.481, 19.131], [9.006, 7.551, 21.899], [2.14, 2.055, 19.743], [3.758, 8.671, 21.603], [9.005, 0.921, 23.363], [1.831, 4.909, 19.246], [2.006, 7.551, 21.898], [3.754, 0.663, 19.327], [0.256, -0.364, 22.991], [3.665, 7.587, 17.811], [3.646, 6.099, 19.257], [9.141, 1.999, 19.833], [5.505, 8.979, 23.429], [5.686, 2.294, 16.162], [9.006, 3.732, 23.422], [1.953, 7.292, 19.794], [5.513, 3.335, 18.152], [5.468, -0.51, 19.594], [0.195, 6.253, 19.238], [5.506, 0.919, 23.362], [7.256, 3.419, 21.605], [5.503, 6.17, 23.37], [6.57, 4.774, 14.868], [2.958, 1.357, 15.138], [4.862, -0.161, 14.804], [7.152, 5.788, 16.25], [4.406, 1.058, 16.251], [1.318, 6.956, 13.392], [2.674, 6.044, 12.644], [2.373, 9.073, 15.332], [0.563, -0.108, 17.191], [6.687, 8.493, 14.229], [6.273, 0.159, 12.546], [9.014, -0.227, 16.639], [0.538, 7.485, 17.45], [8.214, 7.624, 14.258], [4.086, -0.371, 17.363], [2.015, 3.653, 16.015], [8.59, 6.641, 15.704], [3.099, -0.254, 14.283], [6.182, 2.696, 13.33], [5.28, 4.597, 13.186], [-0.167, 6.336, 16.24]]}, "run_times": ["melt and quench of 2 cells with the learned potential PET-MAD, 64 runs (165 atoms): 3,810 to 7,407 s each on 4 vCPUs (AMD EPYC).", "r²SCAN relaxation, 127 runs (165 atoms): 298 to 1,766 s each on 16 vCPUs (AMD EPYC, Intel Xeon).", "HSE06 single point, 4 runs (165 atoms): 636 to 881 s each on 16 vCPUs (AMD EPYC, Intel Xeon)."]}